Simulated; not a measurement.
{"formula": "AgHg2GaS4", "space_group": "I-42m", "property": "point defect", "of": {"defect": "Hg vacancy"}, "method": {"name": "r²SCAN supercell at one k-point, searched from several starting structures in PBEsol, corrected for its size, and set against HSE06's band edges", "program": "VASP 6.6.1, with our DFT code for the band edges and the permittivity, and pydefect 0.10.1 for the correction", "known_error": "This sort of defect wasn't checked systematically, but donors' levels deeper than 0.1 eV were 0.4 eV from measured ones on average, and anion vacancies' 0.6 eV, and localised holes were up to 0.8 eV too deep; formation energies were 0.5 eV off for Schottky and Frenkel pairs, nearly all in halides, and a like calculation of neutral oxygen vacancies was 0.8 eV off."}, "notes": ["Charges from +4 to −2 were calculated, in a supercell of 48 atoms whose images lie 10.8 Å apart. There, at one mean-value k-point, away from Γ, VASP relaxed 32 defect structures with PBEsol, and then, with r²SCAN, the best at each charge that the defect held. A relaxation stops, often at its first step in the second functional, once it is predicted to gain under 4 meV more in the first or 8 meV in the second, and that gain is counted. One that runs out of steps may have up to 50 meV left. The size correction (after Kumagai and Oba) uses a static permittivity of 13.5 to 19.1 by axis, from our DFT code's perturbation theory with r²SCAN. That functional gives this crystal a direct gap of only 0.53 eV, so the permittivity is a rough one, from a coarse k-mesh that avoids the points of high symmetry.", "The remaining notes are on the crystal's structure and ground state.", "r²SCAN puts Cu's and Ag's filled d levels too high, so such a compound's gap is typically 0.6 to 1.1 eV too narrow, and can close."], "caution": "Some of these results are doubtful; see the notes after them.", "structure": {"cell": {"a": 5.841, "c": 11.124}, "sites": [["Ag", "2a", 0, 0, 0], ["Hg", "4d", 0, 0.5, 0.25], ["Ga", "2b", 0, 0, 0.5], ["S", "8i", 0.2304, 0.2304, 0.3856]], "relaxed_in": "r²SCAN", "starting_structure": "a calculated one, made by putting other elements into a structure from the Materials Project or the Crystallography Open Database and relaxing it with the learned potential PET-OMat"}, "values": {"host_band_gap_eV": 1.19, "stable_charges": [4, 2, -1, -2], "further_charges_may_be_stable": true, "transition_levels": [{"charges": "+4/+2", "above_valence_band_eV": 0.1, "below_conduction_band_eV": 1.09}, {"charges": "+2/-1", "above_valence_band_eV": 0.47, "below_conduction_band_eV": 0.72}, {"charges": "-1/-2", "above_valence_band_eV": 0.5, "below_conduction_band_eV": 0.69, "kind": "hole localised at the defect"}], "formation_energy_with_fermi_level_at_valence_band_top_eV": {"+4": 0.59, "+2": 0.78, "0": 1.73, "-1": 2.2, "-2": 2.7}, "formation_energy_with_fermi_level_in_mid_gap_eV": 1.51, "growth_for_these_energies": {"favours_the_defect": "most", "chemical_potentials_from_elements_at_0_K_eV": {"Hg": -0.48}, "in_equilibrium_with": ["the phases into which the crystal would decompose, in its place", "elemental S", "solid HgS from the Materials Project"]}, "opposite_growth": {"chemical_potentials_from_elements_at_0_K_eV": {"Hg": 0.0}, "in_equilibrium_with": ["the phases into which the crystal would decompose, in its place", "elemental Hg"], "adds_to_formation_energy_eV": 0.48}, "unpaired_electrons": {"+4": 0, "+2": 0, "-1": 1, "-2": 0}}, "ground_state": {"method": "r²SCAN", "program": "our DFT code", "energy_above_hull_meV_per_atom": 18, "magnetic_order": "none"}, "notes_on_the_results": {"notes": ["Aligned by the mean electrostatic potential, HSE06's valence-band top lies 0.43 eV below r²SCAN's, and its conduction-band bottom 0.24 eV above r²SCAN's, whose gap is 0.52 eV with the supercell's settings. These values leave out spin–orbit coupling, which hardly changes the ground state's gap. Unless it is said below, a deep level stays put while those edges move, so its depth changes by that edge's shift.", "The level (+4/+2) takes more than one electron at once, and there the charge +3 lies at most 0.10 eV higher (which is what a free hole adds to the charge of +2), so the size of any negative U isn't known. The level (+2/−1) takes more than one electron at once (negative U), and there the charge +1 lies 0.70 eV higher by a hydrogen-like estimate and 0 lies 0.01 eV higher. At the level (−1/−2) the hole is localised on and around one Ag (one with 4 S neighbours). Its energy is taken from the orbital that it empties, in the distorted cell with that orbital filled, since r²SCAN would spread it out, and moves with the valence-band top from r²SCAN to HSE06. In our tests holes that spread this far over their neighbours came out 0.2 to 0.3 eV too deep in a cell of the usual size.", "At a charge of −2, its 4 nearest S (at first 2.56 Å away) move about 0.25 Å inwards. At a charge of +2, one S atom nearby moves 2.2 Å, into the empty site, and then has 2 S at 2.05 to 2.17 Å. At a charge of +4, one S atom nearby moves 2.2 Å, into the empty site, and then has 2 S at 1.97 to 2.13 Å, while one other S atom moves 2.2 Å towards the site, and 4 atoms have between them formed 3 S–S bonds of 1.97 to 2.13 Å. At a charge of −1 the defect has the localised hole. 30% of its orbital is on one Ag, with 33% in all on two S nearby. The Ag's 4 bonds to S, of 2.53 to 2.62 Å, change by between −0.12 and +0.02 Å.", "At a charge of 0 it or the atoms near it can rearrange, but the best such structure that was found misses being stable by 0.01 eV where it comes nearest: one S atom nearby moves 1.0 Å towards the site, and then has 1 S at 2.10 Å and 1 Ga at 2.38 Å, while one other S atom moves 1.0 Å towards the site.", "These energies put the crystal 18 meV per atom above its competing phases of other formulas, which is within the functional's error, so it is taken as level with them, which narrows the chemical potentials' range or fixes them.", "The following capture's numbers are only for information, and aren't settled, since the carrier is loosely trapped, and in GaN such a one's emission came out 0.8 eV too low. At a charge of −1 the defect can capture an electron from the conduction-band bottom, which frees 0.69 eV. The atoms then move, by 3.9 amu^½ Å in mass-weighted distance, and give 0.31 eV to phonons, so the emission peaks at 0.38 eV. Of that relaxation, 0.15 eV is the correction for the cell's size, mostly for the ions' polarisation beyond it. The motion and its forces are only those within the cell. By the forces that set off that motion, the phonons' mean energy is 23 meV, and so the Huang–Rhys factor is 14. That makes the band 0.20 eV wide at half its height in the cold, and 0.31 eV at 300 K. The two states' parabolas cross 0.12 eV up, which is the classical barrier to capture without light. Any error in HSE06's gap passes into these energies.", "At a charge of 0 or above, the vacancy's holes can bond the anions around it in many ways. So further starting structures brought those anions together, or moved one towards the empty site. The most promising new structures, if any, were also relaxed in r²SCAN, and count where it finds them clearly lower. A still lower one isn't ruled out. That near the valence-band top, and at so high a charge, (+4/+2) may not lie in the gap at all, given the error of the correction for the cell's size.", "With the Fermi level at the valence-band top, Ga on Hg's site and a distant vacancy of Ga together cost 1.2 eV less, so there this vacancy may turn into such a pair.", "The level (+4/+2) lies inside r²SCAN's own valence band, and would leave the gap if it moved with that edge to HSE06's. Only the nearest neighbours are listed, so longer bonds may be left out."]}, "run_times": {"this_property": ["Our DFT code, HSE06 single point with band energies (8 atoms, 75 k-points, bands at 1 k-point): 32 s on 16 vCPUs (AMD EPYC).", "Our DFT code, r²SCAN single point with band energies (8 atoms, 5×5×5 k-mesh, bands at 4 k-points): 8 s on 4 vCPUs (AMD EPYC).", "Our DFT code, r²SCAN DFPT permittivity and Born charges with their ground state (8 atoms, 75 k-points): 8.0 min on 4 vCPUs (AMD EPYC).", "Our DFT code, r²SCAN DFPT Γ-point phonons with their ground state (8 atoms, 75 k-points): 7.8 min on 16 vCPUs (AMD EPYC).", "pydefect, finite-size charge corrections, 41 runs: 2 to 4 s each on 4 vCPUs, summing to 97 s.", "Its runs, timed or not, include those on the perfect crystal, and any on an element, but not those behind its hull of competing phases."]}}